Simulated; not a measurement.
{"material": "amorphous SiO₂/largely crystalline HfO₂ with an oxide layer of 75% Ba and 25% Ge", "family": "dipole layers between amorphous silica and largely crystalline hafnia", "design": {"dopant": "Ba", "codopant": "Ge", "share": 25}, "added_cations_1e14_per_cm2": {"Ba": 5.44, "Ge": 1.81}, "method": "Learned potentials made this structure. NEP89 quenched the two films, and PET-MAD relaxed them, and then, with every mass set to 25 u, melted the middle of the stack at 5000 K, held it at 3200 K for 4.5 ps, cooled it to 1400 K in 9 ps and then to 100 K, and relaxed it. r²SCAN at 500 eV (PAW, Γ point, dipole correction) then relaxed it for up to 12 steps, towards 0.12 eV/Å. Atoms tagged 0 stayed where the potentials put them, and those tagged 2 moved as one body. The undoped stacks' and crystalline oxides' values were calculated beforehand in the DFT code, with the same PAW files. A threshold shift is the vacuum step of a blank, which is the same stack with a layer of HfO₂, less this stack's.", "check_against_measurements": "This method missed its check: for six elements, differences between mean shifts were 0.32 V off, where 0.25 was allowed and predicting no change gives 0.44. That supports a large change's direction, and not its size. The other quantities are unchecked. No measured shift was compared for Ba. No measured shift was compared for Ge.", "limits": "There is no silicon channel, gate metal or fixed charge, and the layer was put at the interface by hand. The potentials have no explicit long-range electrostatics. PET-MAD's energies favour large dipoles more than r²SCAN's do, so it probably exaggerates differences between layers. The slab's free faces can set its gap. The melt's height is fixed by an assumed volume for each oxide, which the added thickness mostly repeats.", "note": "This is one small glass. Its step scatters from glass to glass by 0.6 to 1.2 V, depending on the layer, so only the mean of many is a prediction. A state's shares are as the DFT code divides it among the atoms, and another division would give other shares.", "zero_of_the_shifts": "The blank only adds HfO₂ to HfO₂, which should shift nothing, yet its vacuum step lies 0.26 ± 0.05 V from that of the stack with no layer, for an unknown cause. So the zero of these shifts is unsure by about that much, and those from the blank were mostly more negative than the measured ones.", "threshold_shift_of_all_cells_V": {"mean": -1.152, "standard_error": 0.093, "cells": 126, "mean_from_the_stack_with_no_layer": -0.889}, "r2SCAN": {"vacuum_step_hafnia_less_silica_eV": -1.208, "slab_gap_eV": 3.167, "highest_filled_state_shares": {"O": 0.89, "Si": 0.0, "Hf": 0.0, "Ba": 0.1, "Ge": 0.0}, "lowest_empty_state_shares": {"O": 0.39, "Si": 0.0, "Hf": 0.52, "Ba": 0.09, "Ge": 0.0}, "threshold_shift_V": -0.488, "largest_force_left_eV_per_angstrom": 0.117, "dopants": {"Ba": {"effective_coordination_number": 5.23, "oxygen_bond_angstrom": 2.674, "share_of_its_oxygens_on_Si": 0.44, "share_of_its_oxygens_on_Hf": 0.56}, "Ge": {"effective_coordination_number": 3.96, "oxygen_bond_angstrom": 1.745, "share_of_its_oxygens_on_Si": 0.62, "share_of_its_oxygens_on_Hf": 0.5}}, "Si_O_Si_bridges": 42, "oxygens_on_one_Si": 12, "O_O_bonds": 0}, "structure_from_the_learned_potentials": {"cell_angstrom": [10.5, 10.5, 30.0], "elements": "O O O O O Si Si O O O O O O O Si O O Si O O O Si Si Si Si O O Si O O O Si O Si O O O O O O O Si O O O Si O Si O O Si Si O O Si O Si O O Si Si O O O Si O Si O O Si O Si O O O O Hf Hf O Hf Hf O O O O O O O O Hf O O Hf Hf O Hf O Hf Hf O O O Hf O Hf Hf O Hf O Hf O O O O Hf O Hf Hf O Hf O Hf O Hf O O O O O O O O O O O O O O O Hf Hf Hf O O Ba O O Ge O O Ge O Ba O Ba O O O O Ba Ba Ba", "tags": "000100001100000111100001011101001111100100100110101111101101001110011110211212212211111222212122211111211222112122121222111211122212112221212112111111111111111111", "positions_angstrom": [[8.595, 2.858, 5.421], [7.49, 2.323, 7.731], [4.572, 2.184, 8.015], [5.156, 6.36, 11.766], [8.938, 7.068, 8.672], [7.246, 3.088, 6.322], [4.482, 1.883, 6.426], [7.182, 4.684, 6.605], [8.732, 5.819, 10.753], [4.865, 0.219, 9.604], [0.291, 10.341, 8.086], [3.583, 8.041, 5.969], [9.866, 8.601, 6.379], [5.073, 6.066, 6.533], [10.054, 2.414, 6.023], [0.629, 3.346, 14.129], [2.866, 6.624, 12.884], [4.233, 1.718, 9.524], [2.605, 1.59, 9.833], [5.875, 2.416, 5.742], [7.478, 7.368, 6.571], [3.532, 6.531, 6.573], [8.811, 2.454, 8.653], [5.584, 7.874, 11.258], [6.568, 6.095, 7.108], [9.075, 3.703, 9.629], [2.802, 9.752, 10.837], [2.218, 0.737, 11.21], [2.935, 6.519, 8.094], [3.18, 5.273, 10.375], [10.207, 0.818, 5.685], [3.209, 9.513, 6.557], [3.812, 4.17, 12.604], [10.362, 9.495, 11.872], [9.792, 9.284, 10.359], [8.716, 4.485, 13.562], [8.942, 1.133, 9.58], [2.65, 5.409, 5.759], [6.499, 6.269, 8.729], [4.853, 2.577, 10.761], [4.184, 0.282, 6.181], [2.167, 3.931, 6.3], [0.741, 5.471, 9.515], [8.343, 9.506, 8.198], [10.048, 2.59, 7.633], [7.786, 6.662, 9.713], [6.397, 10.249, 15.368], [9.527, 10.202, 9.095], [0.184, 4.338, 11.75], [0.786, 3.398, 5.597], [3.71, 5.607, 11.891], [1.446, 9.934, 15.73], [0.718, 0.421, 11.722], [4.638, 8.13, 9.97], [10.263, 4.49, 13.335], [2.064, 4.099, 7.935], [3.833, 9.463, 9.613], [9.231, 9.485, 12.976], [1.741, 9.798, 5.961], [10.007, 4.828, 10.363], [8.673, 8.107, 7.403], [3.147, 9.31, 8.159], [0.795, 8.159, 12.019], [9.576, 1.868, 18.601], [0.372, 2.266, 15.313], [3.262, 2.797, 5.896], [2.335, 5.307, 9.005], [7.137, 7.716, 10.742], [0.903, 0.788, 14.92], [4.266, 2.623, 12.335], [5.663, 8.962, 12.399], [0.245, 10.005, 6.495], [3.939, 2.714, 24.512], [4.867, 2.605, 21.025], [1.227, 2.904, 16.614], [1.497, 2.713, 24.573], [8.955, 1.149, 20.432], [2.646, 4.463, 24.147], [9.147, 7.962, 22.558], [0.985, 9.542, 19.002], [0.058, 6.212, 23.048], [9.187, 9.718, 24.509], [5.174, 5.99, 20.813], [7.261, 7.863, 19.247], [7.733, 2.835, 20.57], [4.6, 0.66, 19.281], [5.866, 6.592, 14.744], [9.187, 2.717, 24.511], [6.745, 2.715, 24.566], [2.646, 0.962, 24.146], [6.426, 0.965, 22.748], [2.336, 2.884, 20.64], [7.892, 4.464, 24.14], [3.813, 4.392, 20.321], [1.497, 9.711, 24.571], [0.06, 2.714, 23.042], [9.149, 0.971, 22.555], [1.0, 2.774, 19.058], [3.148, 1.031, 20.543], [10.355, 6.248, 20.853], [1.554, 5.835, 16.967], [7.294, 0.337, 19.838], [2.646, 7.961, 24.149], [6.991, 4.154, 16.059], [1.082, 6.384, 18.896], [5.308, 6.215, 23.038], [6.422, 4.465, 22.749], [7.893, 7.964, 24.141], [2.78, 3.743, 18.404], [8.237, 3.16, 17.187], [3.899, 0.965, 22.561], [0.052, 4.554, 18.893], [6.746, 6.215, 24.564], [3.939, 9.717, 24.518], [8.87, 7.773, 20.432], [3.898, 7.969, 22.562], [6.119, 2.024, 19.536], [7.896, 0.965, 24.138], [1.174, 0.964, 22.757], [0.062, 9.712, 23.042], [2.596, 5.937, 20.042], [9.12, 4.463, 20.415], [1.745, 0.942, 18.912], [5.308, 2.714, 23.04], [7.868, 6.005, 20.827], [6.837, 1.899, 17.618], [10.335, 2.745, 20.907], [1.172, 4.465, 22.761], [1.499, 6.212, 24.579], [3.942, 6.215, 24.515], [2.358, 9.725, 20.63], [6.747, 9.715, 24.566], [5.415, 4.037, 19.016], [2.143, 8.089, 18.471], [9.144, 4.47, 22.556], [3.895, 4.468, 22.559], [9.187, 6.214, 24.52], [9.974, 9.778, 20.625], [1.174, 7.959, 22.76], [5.472, 5.35, 16.092], [5.308, 9.715, 23.043], [6.509, 5.854, 19.273], [10.097, 7.874, 18.857], [6.424, 7.966, 22.75], [4.663, 1.586, 15.994], [0.417, 9.755, 16.981], [1.532, 8.566, 14.689], [2.348, 4.333, 16.799], [9.324, 2.229, 15.77], [8.052, 4.664, 18.595], [1.341, 7.336, 13.43], [5.424, 6.511, 17.677], [4.489, 8.678, 14.627], [0.262, 6.03, 13.853], [4.274, 8.263, 19.667], [5.258, 2.15, 13.465], [3.754, 4.289, 15.794], [2.987, 1.573, 12.367], [2.971, 10.184, 16.118], [7.302, 0.665, 13.143], [7.988, 6.879, 13.364], [7.958, 9.846, 17.203]]}, "structure_after_r2SCAN": {"cell_angstrom": [10.5, 10.5, 30.0], "elements": "O O O O O Si Si O O O O O O O Si O O Si O O O Si Si Si Si O O Si O O O Si O Si O O O O O O O Si O O O Si O Si O O Si Si O O Si O Si O O Si Si O O O Si O Si O O Si O Si O O O O Hf Hf O Hf Hf O O O O O O O O Hf O O Hf Hf O Hf O Hf Hf O O O Hf O Hf Hf O Hf O Hf O O O O Hf O Hf Hf O Hf O Hf O Hf O O O O O O O O O O O O O O O Hf Hf Hf O O Ba O O Ge O O Ge O Ba O Ba O O O O Ba Ba Ba", "tags": "000100001100000111100001011101001111100100100110101111101101001110011110211212212211111222212122211111211222112122121222111211122212112221212112111111111111111111", "positions_angstrom": [[8.595, 2.858, 5.421], [7.49, 2.323, 7.731], [4.572, 2.184, 8.015], [5.256, 6.235, 11.669], [8.938, 7.068, 8.672], [7.246, 3.088, 6.322], [4.482, 1.883, 6.426], [7.182, 4.684, 6.605], [8.763, 5.81, 10.751], [4.923, 0.156, 9.538], [0.291, 10.341, 8.086], [3.583, 8.041, 5.969], [9.866, 8.601, 6.379], [5.073, 6.066, 6.533], [10.054, 2.414, 6.023], [0.717, 3.082, 13.988], [2.973, 6.488, 12.782], [4.277, 1.655, 9.51], [2.656, 1.511, 9.84], [5.875, 2.416, 5.742], [7.478, 7.368, 6.571], [3.532, 6.531, 6.573], [8.811, 2.454, 8.653], [5.604, 7.79, 11.229], [6.568, 6.095, 7.108], [9.04, 3.736, 9.582], [2.888, 9.681, 10.84], [2.288, 0.654, 11.22], [2.935, 6.519, 8.094], [3.224, 5.159, 10.331], [10.207, 0.818, 5.685], [3.209, 9.513, 6.557], [3.946, 4.055, 12.565], [10.442, 9.366, 11.838], [9.809, 9.264, 10.341], [8.814, 4.314, 13.583], [8.96, 1.139, 9.584], [2.65, 5.409, 5.759], [6.499, 6.269, 8.729], [4.935, 2.47, 10.75], [4.184, 0.282, 6.181], [2.167, 3.931, 6.3], [0.755, 5.489, 9.531], [8.343, 9.506, 8.198], [10.048, 2.59, 7.633], [7.798, 6.644, 9.711], [6.5, 9.825, 15.319], [9.527, 10.202, 9.095], [0.189, 4.178, 11.669], [0.786, 3.398, 5.597], [3.825, 5.466, 11.82], [1.571, 9.647, 15.608], [0.795, 0.295, 11.728], [4.678, 8.063, 9.929], [10.347, 4.283, 13.277], [2.064, 4.099, 7.935], [3.886, 9.408, 9.59], [9.338, 9.284, 12.965], [1.741, 9.798, 5.961], [10.018, 4.799, 10.339], [8.673, 8.107, 7.403], [3.147, 9.31, 8.159], [0.862, 8.006, 11.901], [9.781, 1.381, 18.446], [0.496, 1.938, 15.124], [3.262, 2.797, 5.896], [2.335, 5.307, 9.005], [7.17, 7.713, 10.734], [1.038, 0.464, 14.746], [4.376, 2.496, 12.33], [5.614, 8.837, 12.407], [0.245, 10.005, 6.495], [4.159, 2.196, 24.362], [5.074, 2.09, 20.881], [1.36, 2.504, 16.441], [1.717, 2.195, 24.422], [9.199, 0.643, 20.286], [2.867, 3.944, 23.997], [9.367, 7.444, 22.408], [1.189, 9.065, 18.85], [0.278, 5.694, 22.898], [9.408, 9.2, 24.358], [5.394, 5.469, 20.668], [7.466, 7.348, 19.102], [7.961, 2.313, 20.452], [4.842, 0.106, 19.187], [6.067, 6.211, 14.651], [9.407, 2.199, 24.361], [6.966, 2.197, 24.415], [2.866, 0.444, 23.996], [6.646, 0.447, 22.597], [2.56, 2.395, 20.466], [8.113, 3.946, 23.989], [4.03, 3.884, 20.159], [1.717, 9.193, 24.421], [0.28, 2.196, 22.892], [9.369, 0.453, 22.404], [1.22, 2.28, 18.888], [3.358, 0.527, 20.396], [10.572, 5.751, 20.699], [1.697, 5.399, 16.82], [7.544, -0.191, 19.713], [2.866, 7.443, 23.998], [7.044, 3.581, 15.962], [1.284, 5.908, 18.758], [5.528, 5.697, 22.888], [6.642, 3.947, 22.598], [8.113, 7.446, 23.99], [2.992, 3.256, 18.204], [8.39, 2.676, 17.048], [4.119, 0.447, 22.41], [0.28, 4.064, 18.76], [6.966, 5.697, 24.414], [4.159, 9.199, 24.368], [9.077, 7.27, 20.283], [4.118, 7.45, 22.411], [6.354, 1.486, 19.436], [8.116, 0.447, 23.988], [1.395, 0.446, 22.606], [0.282, 9.194, 22.891], [2.828, 5.442, 19.866], [9.343, 3.953, 20.27], [1.984, 0.456, 18.76], [5.529, 2.196, 22.889], [8.086, 5.488, 20.671], [7.054, 1.363, 17.52], [10.57, 2.232, 20.753], [1.393, 3.947, 22.611], [1.719, 5.694, 24.429], [4.162, 5.697, 24.365], [2.545, 9.23, 20.482], [6.967, 9.197, 24.416], [5.633, 3.502, 18.879], [2.339, 7.619, 18.304], [9.364, 3.952, 22.406], [4.115, 3.95, 22.408], [9.408, 5.696, 24.37], [10.196, 9.27, 20.492], [1.394, 7.441, 22.609], [5.627, 4.898, 15.917], [5.528, 9.197, 22.892], [6.724, 5.331, 19.125], [10.296, 7.387, 18.705], [6.644, 7.448, 22.599], [4.832, 1.236, 15.987], [0.56, 9.399, 16.857], [1.645, 8.298, 14.583], [2.498, 3.906, 16.637], [9.449, 1.854, 15.567], [8.273, 4.154, 18.453], [1.422, 7.143, 13.289], [5.595, 5.984, 17.55], [4.569, 8.256, 14.651], [0.398, 5.814, 13.748], [4.457, 7.72, 19.555], [5.372, 1.997, 13.446], [3.882, 3.901, 15.604], [3.061, 1.492, 12.368], [3.091, 9.89, 16.017], [7.339, 0.392, 13.157], [8.101, 6.706, 13.274], [8.153, 9.38, 17.103]]}, "run_times": ["melt and quench of 2 cells with the learned potential PET-MAD, 64 runs (162 atoms): 2,371 to 5,927 s each on 4 vCPUs (AMD EPYC, Intel Xeon).", "r²SCAN relaxation, 126 runs (162 atoms): 121 to 983 s each on 16 vCPUs (AMD EPYC, Intel Xeon).", "HSE06 single point, 4 runs (162 atoms): 377 to 1,024 s each on 16 vCPUs (AMD EPYC, Intel Xeon).", "r²SCAN relaxation (162 atoms): 635 s on 16 vCPUs (AMD EPYC)."]}